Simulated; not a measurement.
{"material": "amorphous La₈₅Ta₉Hf₆ oxide", "family": "amorphous high-κ oxides", "design": {"base": "La", "second": "Hf", "second_percent": 6, "third": "Ta", "third_percent": 9, "fourth": null, "fourth_percent": 0, "nitrogen": 0}, "nominal_atomic_percent": {"Hf": 2.29, "La": 32.44, "O": 61.83, "Ta": 3.44}, "method": "One cell of this glass, which learned potentials quenched from the melt and DFT then relaxed. One cell's values scatter about the glass's. Springs kept the hot anions from pairing. So fast a quench leaves more disorder than a real glass has, and the composition may really crystallise or unmix. VASP then calculated the cells in r²SCAN+rVV10 at one k-point, without spin. A cell counts as relaxed if no force is over 0.15 eV/Å. A learned potential proposes how the ions follow a strain or a field, and directions in which it slides are pinned. That can leave one cell's modulus a fifth too high. The moduli are Voigt's averages, an upper bound. Neighbours are counted within 1.32 times the cation's usual distance to its three nearest anions, and their means are over the cations. The mean bond length averages each kind of bond's median. The formation energy is from the elements' crystals and molecules, whose runs had their own cutoff and k-meshes, with no correction. The electrons' responses are plain r²SCAN's. The spectrum is of independent electrons on a finer mesh, with the empty bands raised by HSE06's shift. Tauc's line is fitted where α is 30,000 to 200,000 per cm, and no gap is given where it ends well below the cells' lowest transitions. The index is at 633 nm, from ε∞ in a finite field, with that spectrum's dispersion.", "check_against_measurements": {"summary": "Against measurements on dense films and bulk glasses of oxides and oxynitrides, this method's mean error, and its root-mean-square error in a change, were: density 1% low and 5% (45 cases); Young's modulus 18% low and 21% (29 cases); index 1% high and 3% (34 cases); dielectric constant κ 3% low and 37% (76 cases); Tauc gap 13% low and 23% (31 cases, and 1 with no value). Over amorphous materials of all sorts, they were 1% high and 2% for 50 bond lengths, and 1% high and 13% for 53 coordination numbers. No formation energy or thermal conductivity was compared.", "properties": {"density": {"bar": "met", "least_change_taken_as_resolved": "12%"}, "Young's modulus": {"bar": "missed, with an error in a change of 21% (23% among films), against a bar of 11% and 64% for predicting no change", "least_change_taken_as_resolved": "26%"}, "refractive index": {"bar": "missed, with an error in a change of 4.1% among films, against a bar of 3.5% and 19% for predicting no change", "least_change_taken_as_resolved": "7%"}, "dielectric constant κ": {"bar": "missed, with an error in a change of 37% (45% among films), against a bar of 15% and 90% for predicting no change", "least_change_taken_as_resolved": "57%"}, "Tauc gap": {"bar": "missed, with an error in a change of 23%, against a bar of 9% and 39% for predicting no change", "least_change_taken_as_resolved": "26%"}, "mean bond length": {"bar": "missed, with an error in a change of 2.7% among films, against a bar of 2% and 22% for predicting no change", "least_change_taken_as_resolved": "4%"}, "mean coordination number": {"bar": "missed, with an error in a change of 13% (15% among films), against a bar of 10% and 69% for predicting no change", "least_change_taken_as_resolved": "17%"}}}, "known_limit": "In the comparison with measurements, five of nine films with much La or Zr had a calculated κ of 1.6 to 1.8 times the measured one, though two of LaLuO₃ had a third too little. So a rise in κ that comes from adding either may not be real.", "atoms_in_the_cell": {"Hf": 2, "La": 32, "O": 62, "Ta": 4}, "density_g_per_cm3": 6.506, "youngs_modulus_gpa": 92.88, "mean_coordination": 6.263, "mean_bond_length_angstrom": 2.394, "formation_energy_ev_per_atom": -3.658, "bulk_modulus_gpa": 79.835, "shear_modulus_gpa": 35.556, "failures": [], "structure_from_the_learned_potential": {"cubic_cell_side_angstrom": 11.906, "positions_angstrom": {"Hf": [[5.586, 2.92, 7.311], [3.603, 1.726, 3.931]], "La": [[11.263, 4.726, 11.05], [11.328, 8.24, 1.049], [6.557, 11.156, 5.555], [6.372, 5.917, 5.607], [2.413, 10.305, 10.099], [3.467, 8.532, 7.207], [3.069, 2.246, 11.809], [4.185, 8.34, 3.53], [2.523, 6.78, 11.259], [2.746, 0.788, 7.12], [5.499, 0.029, 1.601], [8.949, 4.358, 7.774], [0.071, 2.245, 5.213], [11.789, 1.269, 10.149], [7.389, 2.726, 11.196], [8.856, 0.711, 7.854], [9.022, 7.602, 10.081], [9.09, 11.128, 11.57], [5.688, 5.951, 9.33], [1.017, 4.818, 2.425], [0.724, 7.945, 4.566], [7.84, 2.467, 4.108], [5.48, 0.234, 9.481], [2.821, 4.81, 5.402], [8.839, 8.314, 6.424], [5.38, 8.743, 11.788], [11.512, 10.405, 7.724], [2.518, 4.144, 8.745], [8.571, 5.61, 1.716], [1.89, 10.921, 1.712], [10.334, 10.996, 4.165], [0.058, 6.894, 7.979]], "O": [[2.341, 0.531, 4.794], [7.682, 0.632, 10.145], [9.84, 6.533, 0.125], [9.439, 9.903, 2.017], [4.08, 7.939, 9.784], [10.977, 9.252, 5.655], [10.208, 8.454, 8.234], [7.04, 3.641, 6.09], [8.255, 1.66, 1.678], [10.335, 6.246, 6.159], [11.026, 0.332, 6.204], [9.717, 3.824, 2.948], [9.296, 3.696, 0.252], [10.247, 11.547, 9.36], [4.396, 6.923, 1.24], [7.524, 6.482, 7.631], [4.593, 10.733, 11.032], [1.368, 8.916, 8.362], [6.779, 3.687, 8.976], [1.232, 11.898, 8.699], [9.92, 2.603, 8.973], [1.588, 3.024, 6.842], [2.668, 9.091, 5.054], [5.304, 7.99, 5.627], [10.543, 0.905, 0.274], [4.661, 4.895, 7.231], [5.33, 1.624, 11.622], [8.33, 5.686, 4.287], [1.341, 3.07, 10.371], [2.302, 3.216, 3.772], [0.295, 9.608, 2.914], [3.297, 4.218, 1.341], [3.362, 1.012, 1.99], [6.117, 10.221, 3.338], [8.335, 0.511, 4.997], [3.967, 10.824, 7.967], [6.854, 7.244, 10.833], [11.807, 3.211, 1.067], [10.826, 1.317, 3.135], [3.921, 4.964, 10.446], [7.163, 7.654, 2.25], [10.215, 9.213, 11.225], [0.663, 6.157, 0.575], [4.242, 2.463, 5.786], [6.364, 4.546, 1.067], [1.962, 6.589, 6.613], [5.633, 1.236, 3.661], [10.172, 5.717, 9.214], [8.0, 10.4, 7.161], [5.003, 5.201, 3.657], [1.137, 5.826, 9.678], [6.425, 1.048, 7.338], [9.843, 3.493, 5.606], [0.203, 4.647, 4.678], [8.347, 9.529, 4.407], [7.082, 10.203, 0.844], [1.563, 9.047, 0.05], [10.817, 6.421, 3.143], [3.924, 9.951, 1.831], [4.103, 2.127, 8.663], [1.77, 0.256, 11.552], [2.384, 6.495, 3.561]], "Ta": [[10.215, 5.175, 4.593], [4.787, 5.192, 1.81], [7.683, 9.387, 2.589], [10.165, 2.277, 1.588]]}}, "structure_relaxed_by_dft": {"cubic_cell_side_angstrom": 11.849, "positions_angstrom": {"Hf": [[5.555, 2.924, 7.253], [3.583, 1.733, 3.879]], "La": [[11.196, 4.684, 10.984], [11.275, 8.205, 1.072], [6.422, 10.944, 5.682], [6.351, 5.905, 5.552], [2.369, 10.218, 10.116], [3.512, 8.503, 7.146], [3.068, 2.262, 11.721], [4.198, 8.287, 3.494], [2.511, 6.709, 11.213], [2.74, 0.755, 7.021], [5.537, 0.096, 1.569], [8.914, 4.346, 7.732], [0.054, 2.24, 5.174], [11.737, 1.257, 10.111], [7.355, 2.723, 11.112], [8.825, 0.703, 7.783], [8.982, 7.57, 10.055], [9.036, 11.105, 11.557], [5.645, 5.927, 9.279], [0.988, 4.803, 2.407], [0.738, 7.913, 4.55], [7.799, 2.331, 4.119], [5.478, 0.219, 9.374], [2.798, 4.789, 5.353], [8.792, 8.229, 6.418], [5.37, 8.695, 11.752], [11.476, 10.354, 7.708], [2.5, 4.102, 8.682], [8.468, 5.611, 1.72], [1.906, 10.911, 1.764], [10.249, 10.918, 4.171], [0.075, 6.866, 7.924]], "O": [[2.32, 0.499, 4.696], [7.642, 0.604, 10.092], [9.767, 6.501, 0.148], [9.366, 9.9, 2.046], [4.068, 7.861, 9.724], [10.935, 9.201, 5.657], [10.189, 8.416, 8.223], [6.998, 3.644, 6.019], [8.18, 1.569, 1.609], [10.295, 6.196, 6.164], [10.988, 0.34, 6.222], [9.627, 3.839, 2.951], [9.24, 3.669, 0.287], [10.221, 11.499, 9.315], [4.351, 6.879, 1.197], [7.482, 6.438, 7.614], [4.556, 10.652, 10.888], [1.41, 8.879, 8.29], [6.738, 3.669, 8.911], [1.294, 11.826, 8.673], [9.853, 2.625, 8.998], [1.574, 2.976, 6.811], [2.7, 9.051, 5.004], [5.374, 8.06, 5.601], [10.523, 0.891, 0.307], [4.63, 4.883, 7.182], [5.31, 1.627, 11.522], [8.316, 5.796, 4.286], [1.315, 3.066, 10.322], [2.262, 3.195, 3.735], [0.285, 9.597, 2.914], [3.25, 4.2, 1.331], [3.367, 1.037, 1.945], [6.11, 10.274, 3.351], [8.273, 0.411, 5.065], [4.188, 10.789, 7.618], [6.823, 7.186, 10.794], [11.747, 3.169, 1.087], [10.658, 1.332, 3.187], [3.901, 4.882, 10.404], [7.008, 7.629, 2.257], [10.145, 9.181, 11.202], [0.642, 6.127, 0.553], [4.207, 2.46, 5.733], [6.336, 4.497, 1.06], [1.974, 6.572, 6.554], [5.616, 1.343, 3.585], [10.116, 5.697, 9.181], [7.915, 10.296, 7.255], [4.951, 5.24, 3.653], [1.129, 5.785, 9.614], [6.429, 1.074, 7.264], [9.792, 3.472, 5.593], [0.216, 4.641, 4.679], [8.285, 9.398, 4.432], [7.034, 10.15, 0.834], [1.557, 8.986, 0.069], [10.811, 6.409, 3.135], [3.939, 9.901, 1.808], [4.08, 2.096, 8.582], [1.749, 0.245, 11.526], [2.368, 6.488, 3.511]], "Ta": [[10.162, 5.149, 4.562], [4.755, 5.162, 1.795], [7.614, 9.348, 2.613], [10.078, 2.276, 1.582]]}}, "run_times": ["melt and quench on the learned potential PET-MAD-S 1.6 (with VASP's single points, to correct its pressure), 6 runs (99 to 102 atoms): 8,714 to 13,717 s each on 4 vCPUs (AMD EPYC).", "r²SCAN+rVV10 relaxation in VASP, 6 runs (99 to 102 atoms): 1,075 to 5,423 s each on 16 vCPUs (AMD EPYC, Intel Xeon).", "r²SCAN response to a field in VASP, 4 runs (99 to 102 atoms): 2,634 to 5,373 s each on 16 vCPUs (AMD EPYC, Intel Xeon).", "r²SCAN+rVV10 force constants in VASP, 4 runs (99 to 102 atoms): 1,375 to 2,085 s each on 16 vCPUs (AMD EPYC, Intel Xeon).", "r²SCAN+rVV10 elastic constants in VASP, 6 runs (99 to 102 atoms): 2,200 to 9,377 s each on 16 vCPUs (AMD EPYC, Intel Xeon).", "HSE06 levels in VASP, 4 runs (99 to 102 atoms): 297 to 627 s each on 16 vCPUs (AMD EPYC, Intel Xeon).", "r²SCAN optical spectrum in VASP, 4 runs (99 to 102 atoms): 966 to 1,957 s each on 16 vCPUs (AMD EPYC, Intel Xeon)."]}